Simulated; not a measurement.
{"formula": "AlWO4", "space_group": "C2/m", "property": "band gap under pressure", "method": {"name": "r²SCAN+U (U = 3 eV on W), from cells of slightly less and more volume with the shape and atoms relaxed, at 0 K", "program": "dft", "known_error": "In our tests of r²SCAN on nine mostly stiff crystals without moments, the gap's dE/d ln V was on average 1.0 eV from the measured one and its dE/dP 7 meV per GPa, though a soft crystal's error per GPa can be many times that."}, "notes": ["The slopes leave out spin–orbit coupling, which can change them.", "The remaining notes are on the crystal's structure and ground state.", "In our tests on oxides, the gap in r²SCAN with a U missed measured ones by 0.5 eV on average, and was about as often too wide as too narrow."], "caution": "Some of these results are doubtful; see the notes after them.", "values": {"gap_slope_with_pressure_meV_per_GPa": 3.9, "gap_slope_with_log_volume_eV": -1.03, "least_direct_gap_slope_with_log_volume_eV": -0.77, "hydrostatic_bulk_modulus_GPa": 263}, "structure": {"cell": {"a": 9.114, "b": 5.726, "c": 4.562, "beta": 92.34}, "sites": [["Al", "4i", 0.2393, 0, 0.5108], ["W", "4g", 0, 0.2721, 0], ["O", "4i", 0.0973, 0, 0.8007], ["O", "4i", 0.385, 0, 0.2221], ["O", "8j", 0.1506, 0.2544, 0.3027]], "relaxed_in": "r²SCAN+U (U = 3 eV on W)", "starting_structure": "a measured one from the Crystallography Open Database"}, "ground_state": {"method": "r²SCAN+U", "program": "dft", "energy_above_hull_meV_per_atom": 0, "band_gap_eV": 2.09, "band_gap_with_spin_orbit_eV": 2.04, "magnetic_order": "none"}, "notes_on_the_results": {"notes": ["With 2% less and more volume (steps of 0.02 in ln V), and the shape and atoms relaxed, the pressure changes by +5.51 and −5.01 GPa, which is a bulk modulus of 263 GPa. Each 1% of volume changes a by 0.37%, b by 0.27% and c by 0.36%, and the angles too.", "The r²SCAN+U gap changes by +19 meV when squeezed and by −22 meV when stretched, so dE/d ln V is −1.03 eV and dE/dP is 3.9 meV per GPa.", "The least direct gap changes by +14 meV when squeezed and by −16 meV when stretched, so its dE/d ln V is −0.77 eV and its dE/dP is 2.9 meV per GPa.", "A slope of under 1 eV in the volume is within the method's error, so even its sign is unsure.", "The remaining notes are on the crystal's structure and ground state.", "Two compounds that might be among its lowest competing phases, W₈O₂₁ (from the Materials Project, space group Pbam, with 116 atoms in its primitive cell) and W₂₅O₇₃ (from the Materials Project, space group P2/c, with 196 atoms in its primitive cell), went uncalculated, so the energy above the hull may be too low."]}, "run_times": {"this_property": ["r²SCAN+U relaxation in a fixed cell, 7 runs (12 atoms, 320 k-points): from 12 s (3 steps) to 36 s (6 steps) on 16 vCPUs, summing to 2.6 min.", "r²SCAN+U single point with band energies, 3 runs (12 atoms, 320 k-points, bands at 71 k-points): 4 to 8 s each on 16 vCPUs, summing to 16 s.", "Together these used 46 vCPU-minutes."]}}